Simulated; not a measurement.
{"formula": "ZrNb2Ga", "space_group": "Cmcm", "property": "optical response and colour of a metal", "method": {"name": "r²SCAN", "program": "dft", "known_error": "In our tests on 21 metals, its reflectance near 633 nm missed the measured one by 4 percentage points in the median, but by 19 to 28 in copper, TiN and AuAl₂, and in an earlier test by 38 in VN."}, "notes": ["The spectrum is that of independent particles, without local fields or spin–orbit coupling. The free electrons' damping isn't calculated, but taken as 0.1 eV. The transitions between bands are smeared by 0.1 eV, and their lifetimes, which would smooth peaks and dips, are left out.", "A reflectance is a flat surface's at normal incidence, and the colour is that of its mirror reflection in daylight. They and ε are means over polarisations. The film is free-standing and has that mean ε, and the sunlight is AM1.5G. The sphere is far smaller than the wavelength, and a value for a range is a mean over photon energy.", "The lowest plasmon is taken as the first energy at which ε₁ rises through zero with an ε₂ under 2, or under 5 if that zero is sharp. The strongest peak of energy loss can lie far higher. Over 8 eV ε₁ often grazes zero, so the plasmon can be many eV wide, and another zero could have counted. Its energy hasn't been tested against measurement."], "caution": "The crystal's structure or ground state is in some doubt; see the notes after the results.", "structure": {"cell": {"a": 3.513, "b": 20.152, "c": 4.224}, "sites": [["Zr", "4c", 0, 0.1953, 0.25], ["Nb", "4c", 0, 0.5649, 0.25], ["Nb", "4c", 0, 0.9441, 0.25], ["Ga", "4c", 0, 0.3371, 0.25]], "relaxed_in": "r²SCAN", "starting_structure": "a calculated one from the Alexandria database"}, "values": {"unscreened_plasma_energy_of_free_electrons_eV": 4.17, "least_unscreened_plasma_energy_over_polarisations_eV": 2.73, "polarisation_of_plasmon_and_onset": "along a", "lowest_plasmon_eV": 18.43, "interband_onset_eV": null, "reflectance_percent": {"450 nm": 49, "550 nm": 58, "633 nm": 59, "650 nm": 59}, "permittivity_at_633_nm": {"ε1": -3.5, "ε2": 23}, "interband_ε2": {"0.5 eV": 90, "0.75 eV": 64, "1 eV": 43, "1.25 eV": 30, "1.5 eV": 29, "2 eV": 22, "3 eV": 15, "5 eV": 12}, "plasmonic_quality_−ε1/ε2_at_633_nm": 0.15, "colour_CIELAB": {"L*": 80, "a*": -1, "b*": 7, "C*": 7}, "sunlight_absorbed_by_an_opaque_piece_percent": 38, "daylight_through_a_10_nm_film_percent": 22, "width_of_hyperbolic_range_eV": 0.0, "absorption_of_a_small_sphere_in_water_um2_per_um3": {"400 to 700 nm": 15, "700 to 1350 nm": 4.5}, "mean_interband_ε2_from_800_to_2500_nm": 48}, "ground_state": {"method": "r²SCAN", "program": "dft", "energy_above_hull_meV_per_atom": 26, "magnetic_order": "none"}, "notes_on_the_results": {"notes": ["The free electrons' plasma energy is 4.17 eV (5.3 along a, 2.7 along b and 4.1 along c). The plasmon is given for light polarised along a, where the crystal conducts best. That polarisation's ε₁ first rises through zero at 2.66 eV, but with an ε₂ of 14 that is too damped to count as a plasmon. The lowest zero that is sharp, or has little loss, is the plasmon at 18.43 eV.", "For light polarised along a, the ε₂ of the transitions between bands is already over 1 at 0.3 eV, the lowest energy that is looked at, so no onset is given. A clear window, in which it stays under 1 just above the plasmon, is looked for only where the plasmon lies under 5 eV.", "At 633 nm, depending on the polarisation, it reflects 60% along a, 61% along b and 55% along c, a contrast of 6 points.", "The absorption of a small sphere of it in water has no strong, clear peak between 0.5 and 5 eV, but rises to 47 μm² per μm³ by 5 eV. The sphere's plasmon needs ε₁ near −3.5 and a small ε₂.", "From 2.59 eV to 4.12 eV, ε₁ is negative for one polarisation and positive for another, and that is the widest of several such stretches. But to count as hyperbolic it has to be larger in size than ε₂ in both, and no such range is 0.05 eV wide. Within that stretch it comes nearest at 2.81 eV, where ε is 1.5 + 15i along a, −1.5 + 13i along b and 2.0 + 17i along c.", "The remaining notes are on the crystal's structure and ground state.", "The crystal's relaxation moved far from the starting structure."]}, "run_times": {"this_property": ["r²SCAN single point with independent-particle optics (8 atoms, 432 k-points, 128 bands, k·p interpolation between the k-points): 2.5 min on 4 vCPUs (AMD EPYC)."]}}